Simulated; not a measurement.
{"formula": "VW2Mo", "space_group": "P4/mmm", "property": "orbital make-up of the electronic states", "method": {"name": "r²SCAN, with Löwdin's projections of the states", "program": "our DFT code", "known_error": "In our tests on 61 crystals, our DFT code and VASP agreed within 0.05 eV on a centre and 1 point on a share nine times in ten, but another choice of orbitals often changes a share by 10 to 60% of itself, and typically moves a centre by 0.1 eV, or by 0.3 for an early metal's d and 0.7 for a metal's p."}, "notes": ["Our DFT code projects the states on free atoms' orbitals, made orthogonal by Löwdin's method, and our own script averages over energy, so counts and shares are approximate.", "A shell's centre is the mean energy of the middle 80% of its filled states, over all its element's atoms, and its marks are the means around their 10% and 90% points. Its count includes its share of the bonds, so a formally empty shell has one too.", "Energies are from the Fermi level, and states are counted down to −17 eV. A shell may have gaps between its marks, so its centre is a mean and needn't be a level. Weight in a distant band can pull a mark far out, and the centre too.", "Densities of states are of both spins, and are converged to about 5%, except beside narrow peaks and in dips. Those at the Fermi level are averaged over about 0.1 eV, so beside a steep edge they take in its tail.", "The rest of the states lies in shells that aren't named, such as most elements' outer s, or in no orbital, as between the atoms. Most metals' empty p shells aren't projected on, so their neighbours' counts and shares take in part of that weight.", "These states are calculated without spin–orbit coupling, which would split W 5d."], "caution": "The crystal's structure or ground state is in some doubt; see the notes after the results.", "values": {"filled_shells": {"V 3d": {"electrons_per_atom": 3.9, "centre_eV": -1.79, "lower_mark_eV": -4.0, "upper_mark_eV": -0.6}, "W 5d": {"electrons_per_atom": 4.9, "centre_eV": -2.6, "lower_mark_eV": -4.6, "upper_mark_eV": -0.9}, "Mo 4d": {"electrons_per_atom": 5.3, "centre_eV": -2.9, "lower_mark_eV": -4.9, "upper_mark_eV": -1.1}}, "states_at_the_fermi_level_per_eV_per_atom": 0.35, "mean_states_per_eV_per_atom_in_ranges_from_the_fermi_level": {"−1.5 to 0 eV": 1.0, "−0.3 to 0 eV": 0.41, "0 to 0.3 eV": 0.39, "0 to 1.5 eV": 0.59}, "shares_at_the_fermi_level_percent": {"W 5d": 33, "V 3d": 28, "Mo 4d": 17, "the rest": 22}, "states_at_the_fermi_level_per_eV_per_atom_of_its_element": {"V 3d": 0.39, "W 5d": 0.23, "Mo 4d": 0.24}}, "structure": {"cell": {"a": 4.402, "c": 3.122}, "sites": [["V", "1a", 0, 0, 0], ["W", "2e", 0, 0.5, 0.5], ["Mo", "1c", 0.5, 0.5, 0]], "relaxed_in": "r²SCAN", "starting_structure": "a calculated one from the Alexandria database"}, "ground_state": {"method": "r²SCAN", "program": "our DFT code", "energy_above_hull_meV_per_atom": 22, "magnetic_order": "none"}, "notes_on_the_results": {"notes": ["Within 1.5 eV of the Fermi level the density of states, per eV and atom and averaged over about 0.1 eV, is highest (1.42) at −0.85 eV. Within 1.5 eV of the Fermi level it is lowest (0.35) at +0.05 eV.", "The remaining notes are on the crystal's structure and ground state.", "Another structure of this formula, one from OQMD in space group F-43m, lies 20 meV per atom below the crystal."]}, "run_times": {"this_property": ["Our DFT code, r²SCAN single point with density of states (4 atoms, 704 k-points, 4,725-point k-mesh for the density of states): 24 s on 4 vCPUs (Intel Xeon)."]}}